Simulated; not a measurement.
{"formula": "Mg4Sn5", "space_group": "I4/mmm", "property": "orbital make-up of the electronic states", "method": {"name": "r²SCAN, with Löwdin's projections of the states", "program": "our DFT code", "known_error": "In our tests on 61 crystals, our DFT code and VASP agreed within 0.05 eV on a centre and 1 point on a share nine times in ten, but another choice of orbitals often changes a share by 10 to 60% of itself, and typically moves a centre by 0.1 eV, or by 0.3 for an early metal's d and 0.7 for a metal's p."}, "notes": ["Our DFT code projects the states on free atoms' orbitals, made orthogonal by Löwdin's method, and our own script averages over energy, so counts and shares are approximate.", "A shell's centre is the mean energy of the middle 80% of its filled states, over all its element's atoms, and its marks are the means around their 10% and 90% points. Its count includes its share of the bonds, so a formally empty shell has one too.", "Energies are from the Fermi level, and states are counted down to −17 eV. A shell may have gaps between its marks, so its centre is a mean and needn't be a level. Weight in a distant band can pull a mark far out, and the centre too.", "Densities of states are of both spins, and are converged to about 5%, except beside narrow peaks and in dips. Those at the Fermi level are averaged over about 0.1 eV, so beside a steep edge they take in its tail.", "The rest of the states lies in shells that aren't named, such as most elements' outer s, or in no orbital, as between the atoms. Most metals' empty p shells aren't projected on, so their neighbours' counts and shares take in part of that weight.", "These states are calculated without spin–orbit coupling, which would split Sn 5p.", "The remaining notes are on the crystal's structure and ground state.", "r²SCAN puts grey tin, the reference for Sn, about 0.1 eV per atom too far below white tin, the metal (against the real difference in Mehl et al., arXiv:2010.07168). So a metal's formation energy can be about 0.1 eV too high for each Sn atom, as our fit to measured intermetallics also finds, with a wide scatter. That changes its energy above the hull only where elemental Sn is a competing phase."], "structure": {"cell": {"a": 9.858, "c": 4.535}, "sites": [["Mg", "8i", 0.3318, 0, 0], ["Sn", "2a", 0, 0, 0], ["Sn", "8h", 0.3284, 0.3284, 0]], "relaxed_in": "r²SCAN", "starting_structure": "a calculated one from the Alexandria database"}, "values": {"filled_shells": {"Sn 5s": {"electrons_per_atom": 1.7, "centre_eV": -6.89, "lower_mark_eV": -10.0, "upper_mark_eV": -1.9}, "Sn 5p": {"electrons_per_atom": 2.9, "centre_eV": -3.26, "lower_mark_eV": -7.8, "upper_mark_eV": -0.6}}, "states_at_the_fermi_level_per_eV_per_atom": 0.49, "mean_states_per_eV_per_atom_in_ranges_from_the_fermi_level": {"−1.5 to 0 eV": 0.42, "−0.3 to 0 eV": 0.45, "0 to 0.3 eV": 0.44, "0 to 1.5 eV": 0.45}, "shares_at_the_fermi_level_percent": {"Sn 5p": 57, "Sn 5s": 11, "the rest": 32}, "states_at_the_fermi_level_per_eV_per_atom_of_its_element": {"Sn 5s": 0.094, "Sn 5p": 0.51}}, "ground_state": {"method": "r²SCAN", "program": "our DFT code", "energy_above_hull_meV_per_atom": 206, "magnetic_order": "none"}, "notes_on_the_results": {"notes": ["Within 1.5 eV of the Fermi level the density of states, per eV and atom and averaged over about 0.1 eV, is highest (0.51) at the upper end of that range. Within 1.5 eV of the Fermi level it is lowest (0.36) at +0.85 eV."]}, "run_times": {"this_property": ["Our DFT code, r²SCAN single point with density of states (9 atoms, 9×9×9 k-mesh, 16×16×16 k-mesh for the density of states): 40 s on 16 vCPUs (Intel Xeon)."]}}